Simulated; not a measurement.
{"formula": "CsPbCoCl5", "space_group": "C2/c", "property": "relaxed structure and formation energy", "method": {"name": "r²SCAN+U+rVV10 (U = 2.3 eV on Co)", "program": "dft", "known_error": "On oxides and halides with a U in our tests, it missed measured formation enthalpies by 0.03 eV per atom and volumes by 2% on average. Its competing phases and elements may have used any of our builds. Put on one zero, their energies agreed within 0.13 meV per atom in nine of ten, but about one magnetic run in fifty ended in another state."}, "notes": ["A learned potential took the relaxation's first steps, and DFT finished it. No distortion of lower symmetry was looked for, except any that an order of spins or orbitals brings, so the crystal may be unstable against one.", "The values with spin–orbit coupling rest on a further run, with no atom moved and the spins started along c. All the others leave it out. In our tests on four compounds of Pb, formation energies lay 0.12 eV per atom below measured enthalpies on average without the coupling, and 0.03 below with it.", "The hull is built from a list of measured and predicted phases of these elements, in the same method. Most of those were relaxed by a learned potential and then loosely by DFT, which in a few left the potential's cell as it was.", "The energies of the metals with a U, and of O₂, F₂ and Cl₂, each have a shift that is fitted to measured formation enthalpies.", "A label such as Cl1 counts that element's sites, in the structure's order.", "The formation energy is relative to bcc Cs, fcc Pb, Co's fitted energy and Cl₂'s fitted energy.", "Our list of phases has no other structure of this formula, so none was compared.", "In our tests on five chlorides and bromides, the gap in r²SCAN with a U was up to 1.5 eV too narrow.", "With spin–orbit coupling a gap in r²SCAN+U+rVV10 is usually too narrow, so it needn't be nearer the real one than the gap without.", "r²SCAN+U+rVV10 can choose the wrong magnetic order, or give one to a crystal that really has none."], "caution": "Some of these results are doubtful; see the notes after them.", "values": {"formation_energy_eV_per_atom": -1.447, "energy_above_hull_meV_per_atom": 84, "band_gap_eV": 3.14, "gap_is_direct": true, "least_direct_gap_eV": 3.14, "density_g_per_cm3": 3.66, "volume_Å3_per_atom": 32.64, "magnetic_order": "antiferromagnetic", "kind_of_order_is_decided_in_this_method": true, "net_moment_μB_per_formula_unit": 0.0, "formation_energy_with_spin_orbit_eV_per_atom": -1.408, "band_gap_with_spin_orbit_eV": 2.96, "dimensions_of_bonding": 3, "is_polar": false, "nearest_neighbours_Å": {"Co–Cl": 2.28, "Pb–Cl": 2.76, "Cs–Cl": 3.29}, "neighbours": {"Cs": "9 Cl (5 at 3.29 to 3.45 and 4 at 3.87 to 4.13 Å)", "Pb": "6 Cl (2 at 2.76, 2 at 2.94 and 2 at 2.97 Å) [PbCl₆ octahedron, angles 81 to 99°]", "Co": "4 Cl (2 at 2.28 and 2 at 2.30 Å) [CoCl₄ tetrahedron, angles 103 to 114°]", "Cl1": "2 Pb at 2.76 Å (127° apart) and 1 Cs at 3.29 Å", "Cl2": "1 Co at 2.28 Å, 1 Pb at 2.94 Å (Co–Cl–Pb 125°) and 2 Cs at 3.38 and 3.87 Å", "Cl3": "1 Co at 2.30 Å, 1 Pb at 2.97 Å (Co–Cl–Pb 134°) and 2 Cs at 3.45 and 4.13 Å"}, "lowest_mixture_of_other_formulas": [{"formula": "CsCoCl3", "space_group": "P6_3/mmc", "share_of_atoms": 0.625, "formation_energy_eV_per_atom": -1.615, "structure_is_from": "the Materials Project"}, {"formula": "PbCl2", "space_group": "Pnma", "share_of_atoms": 0.375, "formation_energy_eV_per_atom": -1.389, "structure_is_from": "the Materials Project"}], "energy_above_that_mixture_meV_per_atom": 84}, "structure": {"cell": {"a": 9.234, "b": 12.662, "c": 9.849, "beta": 114.88}, "sites": [["Cs", "4e", 0, 0.3578, 0.25], ["Pb", "4a", 0, 0, 0], ["Co", "4e", 0, 0.6895, 0.25], ["Cl", "4e", 0, 0.0979, 0.25], ["Cl", "8f", 0.1113, 0.2109, 0.6258], ["Cl", "8f", 0.1791, 0.414, 0.9371]], "relaxed_in": "r²SCAN+U+rVV10 (U = 2.3 eV on Co)", "before_relaxation": {"source": "a calculated one from the Alexandria database", "space_group": "C2/c", "cell": {"a": 9.441, "b": 12.697, "c": 10.289, "beta": 114.23}, "sites": [["Cs", "4e", 0, 0.3497, 0.25], ["Pb", "4a", 0, 0, 0], ["Co", "4e", 0, 0.6883, 0.25], ["Cl", "4e", 0, 0.0868, 0.25], ["Cl", "8f", 0.1044, 0.212, 0.6279], ["Cl", "8f", 0.1767, 0.4166, 0.9184]]}}, "notes_on_the_results": {"notes": ["The lowest orders that were compared lie within 1 meV per magnetic atom of each other, so in this method the crystal would order only below about 10 K, if at all, unless other pairs of spins couple more strongly.", "Through its 6 Cl, Pb shares corners with 2 Pb (Pb–Cl–Pb 127°) and 4 Co. Through its 4 Cl, Co shares corners with 4 Pb. That count leaves out Cs.", "Occupations of the d shells' natural orbitals, out of 1 for each spin, with U = 2.3 eV on Co: Co, majority 1.00 × 4, 0.99 and minority 0.99 × 2, 0.11 × 2, 0.09.", "The electrons with a U may settle in several states, and this is the lowest that a search found in this cell.", "The band gap is direct, at the zone-boundary point k = (0, 1, 0). Here k is in the reciprocal axes of the conventional cell."]}, "run_times": {"relaxation_and_ground_state": ["The learned potential PET-OMat, first guess at the structure, which DFT may not use (16 atoms): 9 s on 4 vCPUs (AMD EPYC).", "r²SCAN+U+rVV10 single point, 12 runs (spin-polarised): from 10 s (16 atoms, 3×3×3 k-mesh) to 30 s (16 atoms, 84 k-points) on 16 vCPUs, summing to 4.0 min.", "r²SCAN+U+rVV10 single point, 8 runs (16 atoms, light settings): from 21 s (16 k-points) to 46 s (16 k-points, spin-polarised) on 4 vCPUs (Intel Xeon), summing to 4.1 min.", "r²SCAN+U+rVV10 search for the lowest filling of the orbitals, 2 runs (16 atoms, 9 k-points, spin-polarised, light settings): 64 s to 4.6 min each on 4 vCPUs (Intel Xeon).", "r²SCAN+U+rVV10 relaxation (16 atoms, 3×3×3 k-mesh, spin-polarised, 5 steps): 23 s on 16 vCPUs (Intel Xeon).", "r²SCAN+U+rVV10 single point with band energies, 3 runs (16 atoms, spin-polarised): from 14 s (16 k-points, bands at 11 k-points) to 70 s (84 k-points, bands at 57 k-points) on 16 vCPUs (Intel Xeon), summing to 1.9 min.", "r²SCAN+U+rVV10+SOC single point with band energies, 2 runs (16 atoms, 16 k-points): 75 s (bands at 11 k-points) and 2.0 min (with a search for the band edges over many further k-points) on 16 vCPUs (Intel Xeon).", "Together these used 3.2 vCPU-hours."]}}